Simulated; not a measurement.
{"formula": "MgMnZrS4", "space_group": "Imma", "property": "magnetic ordering temperature, exchange couplings and magnons", "method": {"name": "r²SCAN fit to collinear orders' energies, with a classical Monte Carlo", "program": "The DFT code and UppASD 6.0.2", "known_error": "On insulators in our tests, it came within a quarter of the measured ordering temperature for 8 of 17, and was mostly too high."}, "notes": ["The couplings are from the energies of collinear orders, with the relaxed crystal held. 14 runs were made, in cells of up to 28 atoms. The k-meshes have 32 to 72 points.", "The magnons are from linear spin-wave theory without anisotropy.", "The Curie–Weiss temperature is much rougher than an ordering temperature, and can have the wrong sign where couplings compete.", "A coupling's neighbours are the number of such pairs that an atom of its first site has, on average.", "With the same couplings, quantum spins S would have mean-field and Curie–Weiss temperatures (S + 1)/S times as large as these classical ones.", "For Cr, Mn, Fe and Ni, r²SCAN's couplings are about 1.2 to 2.2 times too strong (judging by Alaei et al., arXiv:2504.15764). Classical spins order too low, which partly hides that in the temperature.", "The remaining notes are on the crystal's structure and ground state.", "r²SCAN can choose the wrong magnetic order, or give one to a crystal that really has none."], "caution": "Some of these results are doubtful; see the notes after them.", "structure": {"cell": {"a": 7.448, "b": 7.539, "c": 10.75}, "sites": [["Mg", "4e", 0, 0.25, 0.6403], ["Mn", "4c", 0.25, 0.25, 0.25], ["Zr", "4a", 0, 0, 0], ["S", "8h", 0, 0.0202, 0.2374], ["S", "8i", 0.2377, 0.25, 0.0019]], "relaxed_in": "r²SCAN", "starting_structure": "a calculated one from the Alexandria database"}, "values": {"neel_temperature_K": 48, "mean_field_temperature_K": 63, "curie_weiss_temperature_K": -77, "model_keeps_the_order": true, "magnon_bandwidth_meV": 7.3, "fastest_magnon_speed_km_per_s": 4.4, "slowest_magnon_speed_km_per_s": 3.1, "mean_spins_with_what_they_induce_μB": {"Mn": 5.0}, "chief_couplings": [{"pair": "Mn–Mn", "distance_Å": 3.72, "neighbours": 2, "spins": "opposed", "J_meV": -3.12}, {"pair": "Mn–Mn", "distance_Å": 6.57, "neighbours": 4, "spins": "parallel", "J_meV": -0.45}, {"pair": "Mn–Mn", "distance_Å": 7.55, "neighbours": 4, "spins": "opposed", "J_meV": -2.51}, {"pair": "Mn–Mn", "distance_Å": 7.55, "neighbours": 4, "spins": "opposed", "J_meV": -0.47}]}, "ground_state": {"method": "r²SCAN", "program": "dft", "energy_above_hull_meV_per_atom": 45, "magnetic_order": "antiferromagnetic"}, "notes_on_the_results": {"notes": ["They are fitted to E = −Σ J e·e over pairs of unit vectors, so a positive J favours parallel spins. There are 6 couplings, out to 7.5 Å, which take in those of longer bonds. Of the couplings, 2 are too small to tell from none, and taken as none. The fit misses the energies by 0.52 meV per spin, where those energies span 19 meV per spin. So large a misfit could hide weak couplings that matter, so the results are rough.", "All of one atom's couplings add up to: Mn +16.4 meV. In such a sum each counts as positive where it favours this order. In the model, parallel spins lie 18 meV per spin above this order, with the structure held.", "In the model this order is stable against every small turn, so no spiral, canting or other order lies lower.", "The remaining notes are on the crystal's structure and ground state.", "Calculated moments can open a gap as narrow as this crystal's in one that is really a metal, as r²SCAN's do in TaSe₂, though a real gap may also be wider."]}, "run_times": {"this_property": ["r²SCAN single point, 13 runs (spin-polarised): from 10 s (14 atoms, 72 k-points) to 25 s (28 atoms, 32 k-points) on 16 vCPUs, summing to 3.4 min.", "r²SCAN single point (14 atoms, 72 k-points, spin-polarised): 17 s on 4 vCPUs (AMD EPYC).", "UppASD, classical Heisenberg Monte Carlo temperature scan with the model's ground state and spin waves (4 spins and 28 couplings per cell, supercells of some thousands of spins): 30 s on 16 vCPUs (AMD EPYC).", "Together these used 63 vCPU-minutes."]}}